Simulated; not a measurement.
{"formula": "TiNi4Pt", "space_group": "P6/mmm", "property": "electric field gradients and quadrupole couplings", "method": {"name": "r²SCAN", "program": "our DFT code", "known_error": "These runs use our DFT code's usual PAW data, as the ground state did."}, "notes": ["The gradients are for atoms at rest. Vzz is the tensor's principal value of largest size. A coupling is the size of eQVzz/h, for the isotope's tabulated quadrupole moment Q (Stone, IAEA, INDC(NDS)-0833, 2021).", "Spin–orbit coupling is left out, which can move the gradients at and beside Pt. In our tests it moved some heavy elements' by next to nothing, and Bi's in Bi₂Se₃ by over half.", "We haven't compared a gradient at Pt with measurement, so the known error doesn't cover it.", "The gradients are those of the magnetic state, whose order, uneven filling of the orbitals or slight distortion can give a site a gradient or an asymmetry that the structure's symmetry forbids. Where it makes a site's atoms differ, the largest is given. An NQR line leaves out the hyperfine field of that order, which would split it."], "caution": "Some of these results are doubtful; see the notes after them.", "structure": {"cell": {"a": 4.055, "c": 5.085}, "sites": [["Ti", "1a", 0, 0, 0], ["Ni", "4h", "1/3", "2/3", 0.2529], ["Pt", "1b", 0, 0, 0.5]], "relaxed_in": "r²SCAN", "starting_structure": "a calculated one from the Alexandria database"}, "values": {"sites": {"Ti": {"Vzz_1e21_V_per_m2": -2.13, "asymmetry": 0.0, "isotope": "49Ti", "quadrupole_coupling_size_MHz": 12.7, "highest_NQR_line_MHz": 2.72}, "Ni": {"Vzz_1e21_V_per_m2": -1.83, "asymmetry": 0.0, "isotope": "61Ni", "quadrupole_coupling_size_MHz": 7.17, "highest_NQR_line_MHz": 3.59}, "Pt": {"Vzz_1e21_V_per_m2": 16.1, "asymmetry": 0.0, "Vzz_axis": "along c (towards a neighbouring Ti)"}}}, "ground_state": {"method": "r²SCAN", "program": "our DFT code", "energy_above_hull_meV_per_atom": 100, "magnetic_order": "antiferromagnetic", "kind_of_order_is_decided_in_this_method": false}, "notes_on_the_results": {"notes": ["By Löwdin's projections in our DFT code, Pt's d orbitals hold 8.99 electrons, and dxy + dx²−y² − (dxz + dyz)/2 − dz² is +0.05, with z along the axis of Vzz. These counts move charge from anions to cations, so they compare only between sites with like neighbours, and to about 0.03 electron. A positive imbalance makes Vzz more positive, but uneven p orbitals, which aren't counted, often outweigh it.", "The gradient at Pt is what is left of large parts that cancel.", "The gradient at Ni is less sure than the known error says. In our repeats of gradients over 0.3 × 10²¹ V/m² that passed our other checks, our DFT code's and VASP's sizes differed by over a quarter at 17 of 48 sites of Ni, against 4% of the sites of most other elements.", "At Ti and Ni, a coarser mesh of k-points may change the gradient by up to a quarter, or by 0.04 × 10²¹ V/m² where it is small.", "The remaining notes are on the crystal's structure and ground state.", "The magnetic order is undecided, since the lowest states are too close to rank with confidence. DFT often gives a metal weak moments that the real one lacks, so this one's may not be real."]}, "run_times": {"this_property": ["Our DFT code, r²SCAN single point with electric field gradients (6 atoms, 6,400 k-points, spin-polarised): 5.2 min on 4 vCPUs (Intel Xeon).", "Our DFT code, r²SCAN single point with electric field gradients on a coarser k-mesh as a check (6 atoms, 3,328 k-points, spin-polarised): 2.5 min on 4 vCPUs (Intel Xeon).", "Our DFT code, r²SCAN single point (6 atoms, 1,440 k-points, spin-polarised): 3.9 min on 4 vCPUs (Intel Xeon).", "Together these used 46 vCPU-minutes."]}}